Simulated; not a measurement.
{"material": "amorphous Ga₂Ge₂O₇ on monolayer WSe₂", "family": "amorphous insulators on monolayer channels", "design": {"channel": "WSe2", "host": "Ga", "guest": "Ge", "share": 0.5, "nitrogen": 0}, "what": "one periodic stack of amorphous Ga₂Ge₂O₇ and monolayer WSe₂, with two interfaces", "formula": "Ga26W12Ge26H8O95Se24", "method": "A stack is periodic, with one perfect trigonal prismatic sheet of 12 formula units between the two faces of a film of the insulator. The film was melted and quenched alone by the learned potential PET-MAD, with every mass set to 25 u, and four hydrogens on each face, which extra anions balance (two H₂O in an oxide). Restraints kept it within 21 Å, the anions apart, and each hydrogen on an anion near its face. That potential, with D3's dispersion, laid the sheet on the film and set the stack's height. Then r²SCAN+rVV10 relaxed its atoms for up to about eight steps at Γ, and r²SCAN at one other k-point lined up the sheet and the film's middle by the potentials at their atoms. The insulator's edges are medians over 6 cells of the glass alone, which PET-MAD quenched and r²SCAN relaxed. They are from PBE0 with 1/ε∞ of exact exchange, in one snapshot of PET-MAD's zero-point and 300 K vibrations. The sheet is cut from the 2H crystal, as r²SCAN+rVV10 relaxes that. Its edges are the free sheet's in HSE06, each moved as spin–orbit coupling moves r²SCAN's. The code is our DFT code, but for the crystal, the spin–orbit shifts and the glass's ε∞, which are VASP's.", "check_against_measurements": {"summary": "This method failed its check, against 20 barriers for holes by photoemission on MoS₂ and WS₂ of one or more layers. A change of insulator was 1.31 eV off (root mean square), where 0.5 was allowed and predicting no change gives 1.28. The values were 1.0 eV off, and the worst, one each of TiO₂ and ZnO, 2.5 eV. Three changes of channel on silica were 0.95 eV off, against 0.57. Six conduction edges by internal photoemission were from 0.4 eV too low to 1.4 eV too high. These figures are from before hydrogen was tethered to the anions in the melt. The channel's gap, which the barrier for electrons subtracts, is unchecked, as are the density, the permittivity and the bonds.", "properties": {}}, "caveats": ["The barriers rest on the dipoles of the film's faces, which the potential and the assumed amount of hydrogen set, and the standard errors leave that out. The potential feels no long-range field, and nothing keeps a film unpolarised. So a stack's barriers are for the film's middle, between faces whose own can differ by 2 eV. An insulator that is grown on a sheet may meet it quite differently, and its screening of the sheet's gap isn't included.", "A stack has a gap if r²SCAN gives it over 0.3 eV at its one k-point. The others are averaged in, and the mean is unsound if they are the majority.", "By our own rule, a cell is partly crystallised if its cations' strongest Bragg peak is over half a perfect crystal's. Glassy ones have 0.15 to 0.4 of it, and some lie between.", "The hybrid's gaps of these glasses can miss those of real films by about 2 eV either way. Silica's is 9.9 eV against a measured 8.9 (Afanas'ev and Stesmans, 2000).", "The quick quench leaves defects in some films, such as molecules of water, or silicon with under four anions."], "this_stack": {"electron_barrier_ev": 0.002, "hole_barrier_ev": 3.936, "r2scan_gap_at_one_k_point_ev": 1.444}, "mean_of_all_stacks": {"electron_barrier_ev": -0.627, "hole_barrier_ev": 4.566, "percent_with_a_gap": 93.75}, "partly_crystallised": false, "strongest_bragg_peak_of_the_cations": 0.207, "closest_pair_across_without_hydrogen": {"atoms": "Se–O", "angstrom": 3.05}, "hydrogens_on_no_anion": 0, "oxygens_with_two_or_more_hydrogens": 0, "quench_ps": 14.4, "structure_from_learned_potential": {"lattice_angstrom": [[11.424, 0.0, 0.0], [-5.712, 9.894, 0.0], [0.0, 0.0, 28.02]], "sites_fractional": [["W", 0.1631, 0.6599, 0.0688], ["Se", 0.8303, 0.3268, 0.008], ["Se", 0.8291, 0.3271, 0.1265], ["W", 0.3283, 0.9921, 0.0672], ["Se", 0.9983, 0.6604, 0.0091], ["Se", 0.9949, 0.6594, 0.1276], ["W", 0.1626, 0.1594, 0.0675], ["Se", 0.8294, 0.8256, 0.0085], ["Se", 0.8299, 0.8265, 0.1272], ["W", 0.329, 0.4927, 0.0686], ["Se", 0.9956, 0.16, 0.0086], ["Se", 0.9962, 0.1591, 0.1271], ["W", 0.4954, 0.8256, 0.0682], ["Se", 0.1627, 0.4936, 0.0095], ["Se", 0.1623, 0.4925, 0.1281], ["W", 0.4948, 0.326, 0.0672], ["Se", 0.162, 0.9923, 0.0079], ["Se", 0.1632, 0.9935, 0.127], ["W", 0.6625, 0.6597, 0.0682], ["Se", 0.3283, 0.3271, 0.0081], ["Se", 0.3292, 0.3252, 0.1273], ["W", 0.8296, 0.9928, 0.0677], ["Se", 0.4953, 0.6587, 0.0094], ["Se", 0.4962, 0.6597, 0.1278], ["W", 0.663, 0.1595, 0.067], ["Se", 0.3292, 0.8248, 0.0086], ["Se", 0.3297, 0.8277, 0.1276], ["W", 0.8298, 0.4936, 0.0676], ["Se", 0.4957, 0.159, 0.0077], ["Se", 0.4956, 0.1595, 0.1253], ["W", 0.9966, 0.8264, 0.068], ["Se", 0.6619, 0.4931, 0.0087], ["Se", 0.6621, 0.4922, 0.1268], ["W", 0.996, 0.3262, 0.0681], ["Se", 0.662, 0.9915, 0.0083], ["Se", 0.6632, 0.9929, 0.1267], ["Ge", 0.7849, 0.6358, 0.7191], ["O", 0.0079, 0.6276, 0.6407], ["Ga", 0.3547, 0.2241, 0.8265], ["O", 0.1584, 0.0717, 0.6414], ["Ge", 0.791, 0.6498, 0.8696], ["Ga", 0.9453, 0.2572, 0.6333], ["O", 0.6913, 0.4469, 0.2427], ["O", 0.7417, 0.2895, 0.8025], ["Ge", 0.2839, 0.0409, 0.6184], ["Ga", 0.1594, 0.7661, 0.3575], ["O", 0.4239, 0.0907, 0.8083], ["Ga", 0.9803, 0.9223, 0.6463], ["Ge", 0.5608, 0.2921, 0.5899], ["Ge", 0.9878, 0.5997, 0.5194], ["O", 0.9031, 0.3585, 0.6788], ["O", 0.0076, 0.0124, 0.708], ["O", 0.9937, 0.749, 0.3328], ["O", 0.4836, 0.7128, 0.9024], ["O", 0.5674, 0.8348, 0.6272], ["O", 0.1423, 0.7408, 0.5419], ["O", 0.6134, 0.5983, 0.3221], ["O", 0.4751, 0.7197, 0.2692], ["Ga", 0.8758, 0.5852, 0.3725], ["O", 0.1078, 0.9434, 0.4659], ["O", 0.456, 0.9257, 0.8729], ["O", 0.4152, 0.4358, 0.2609], ["O", 0.7397, 0.8688, 0.3529], ["O", 0.0016, 0.4845, 0.4857], ["O", 0.2682, 0.0177, 0.5541], ["O", 0.7516, 0.1225, 0.652], ["O", 0.3229, 0.2742, 0.7103], ["O", 0.2873, 0.5773, 0.8021], ["O", 0.945, 0.7193, 0.4961], ["Ge", 0.3358, 0.9232, 0.8342], ["O", 0.795, 0.673, 0.4019], ["O", 0.2848, 0.9106, 0.3942], ["O", 0.5146, 0.3299, 0.7939], ["Ge", 0.4632, 0.955, 0.4152], ["O", 0.0319, 0.0412, 0.5315], ["O", 0.8552, 0.9705, 0.6201], ["O", 0.9046, 0.0309, 0.8052], ["O", 0.654, 0.1772, 0.2175], ["Ge", 0.0667, 0.1784, 0.8004], ["O", 0.4441, 0.8193, 0.3692], ["O", 0.0309, 0.0664, 0.9016], ["O", 0.746, 0.2282, 0.3176], ["Ga", 0.4704, 0.7014, 0.7662], ["O", 0.4386, 0.1795, 0.6316], ["O", 0.2399, 0.5089, 0.9024], ["O", 0.7632, 0.0977, 0.4184], ["Ga", 0.403, 0.8057, 0.3018], ["O", 0.224, 0.74, 0.3026], ["O", 0.2095, 0.9982, 0.3108], ["Ge", 0.5979, 0.5682, 0.5526], ["Ge", 0.0544, 0.8745, 0.2867], ["Ge", 0.6781, 0.7046, 0.3718], ["O", 0.7228, 0.6434, 0.5974], ["Ga", 0.7954, 0.7161, 0.4688], ["Ga", 0.7042, 0.2512, 0.6734], ["O", 0.8217, 0.8815, 0.4568], ["O", 0.0289, 0.5517, 0.8186], ["O", 0.4556, 0.5517, 0.6581], ["O", 0.8994, 0.8199, 0.8649], ["Ga", 0.4348, 0.032, 0.5298], ["Ge", 0.854, 0.9888, 0.3124], ["O", 0.5827, 0.8264, 0.8079], ["O", 0.5015, 0.3974, 0.5699], ["Ge", 0.3991, 0.6548, 0.3957], ["O", 0.0944, 0.2524, 0.7458], ["O", 0.137, 0.5806, 0.7229], ["O", 0.9667, 0.1211, 0.3492], ["O", 0.4175, 0.7432, 0.7126], ["O", 0.2689, 0.6068, 0.4348], ["Ge", 0.718, 0.9551, 0.656], ["Ga", 0.0847, 0.5045, 0.4286], ["O", 0.7642, 0.0143, 0.2681], ["Ga", 0.1415, 0.0145, 0.878], ["Ga", 0.5561, 0.8287, 0.5559], ["O", 0.8104, 0.7524, 0.7631], ["Ge", 0.9307, 0.1894, 0.4002], ["O", 0.1945, 0.8945, 0.8661], ["O", 0.3479, 0.5489, 0.3449], ["O", 0.0028, 0.1711, 0.4546], ["O", 0.4252, 0.8785, 0.5557], ["Ge", 0.0921, 0.0938, 0.4711], ["Ga", 0.5214, 0.3605, 0.2643], ["O", 0.3272, 0.1659, 0.8916], ["O", 0.4793, 0.9885, 0.2859], ["Ga", 0.0836, 0.8828, 0.5314], ["Ga", 0.3819, 0.0788, 0.291], ["Ga", 0.463, 0.4483, 0.705], ["Ga", 0.6687, 0.0988, 0.2725], ["Ga", 0.8566, 0.4709, 0.7974], ["Ge", 0.2447, 0.4469, 0.8469], ["O", 0.6181, 0.6003, 0.8725], ["O", 0.2793, 0.8055, 0.7876], ["O", 0.8865, 0.5541, 0.7345], ["O", 0.1739, 0.1088, 0.8131], ["Ga", 0.891, 0.0627, 0.5563], ["Ga", 0.7151, 0.9563, 0.4599], ["Ge", 0.6422, 0.258, 0.3537], ["O", 0.2847, 0.6455, 0.6202], ["O", 0.4157, 0.1813, 0.2337], ["O", 0.7562, 0.5462, 0.8179], ["Ge", 0.1702, 0.6304, 0.7825], ["O", 0.2637, 0.8892, 0.6383], ["O", 0.6587, 0.5708, 0.4959], ["O", 0.0859, 0.3036, 0.8406], ["Ge", 0.4588, 0.5752, 0.2967], ["O", 0.9936, 0.828, 0.5918], ["Ga", 0.2735, 0.0375, 0.434], ["Ge", 0.9912, 0.534, 0.69], ["O", 0.0412, 0.6233, 0.3962], ["Ge", 0.42, 0.6803, 0.6562], ["O", 0.9275, 0.2298, 0.5709], ["O", 0.7222, 0.9649, 0.8913], ["O", 0.5514, 0.667, 0.4144], ["O", 0.6983, 0.3609, 0.6291], ["O", 0.5751, 0.192, 0.5465], ["O", 0.87, 0.5303, 0.5649], ["O", 0.8719, 0.7366, 0.6693], ["Ga", 0.5594, 0.5068, 0.815], ["O", 0.9419, 0.9306, 0.2771], ["O", 0.1018, 0.2725, 0.6521], ["O", 0.7175, 0.9628, 0.5299], ["O", 0.0789, 0.8096, 0.2334], ["O", 0.2505, 0.1834, 0.4406], ["O", 0.3671, 0.3968, 0.8396], ["O", 0.5817, 0.1724, 0.721], ["Ge", 0.8792, 0.6509, 0.6078], ["Ga", 0.8581, 0.9258, 0.7486], ["O", 0.5024, 0.2503, 0.3194], ["Ge", 0.5802, 0.22, 0.7784], ["O", 0.6403, 0.4835, 0.7086], ["O", 0.5069, 0.6539, 0.5509], ["O", 0.7329, 0.4177, 0.3775], ["O", 0.5345, 0.1146, 0.3874], ["O", 0.8499, 0.5814, 0.9128], ["Ge", 0.1504, 0.1946, 0.6938], ["O", 0.5033, 0.5607, 0.7624], ["O", 0.0037, 0.3595, 0.3905], ["Ge", 0.5641, 0.8595, 0.867], ["Ga", 0.2626, 0.7752, 0.5922], ["O", 0.4062, 0.0238, 0.4662], ["Ga", 0.8705, 0.9648, 0.8714], ["O", 0.7145, 0.9038, 0.7136], ["O", 0.5304, 0.886, 0.4553], ["H", 0.4846, 0.1695, 0.2168], ["H", 0.6809, 0.143, 0.1908], ["H", 0.7164, 0.3798, 0.235], ["H", 0.1254, 0.762, 0.2437], ["H", 0.776, 0.5168, 0.9324], ["H", 0.5342, 0.6642, 0.897], ["H", 0.3264, 0.5942, 0.9071], ["H", 0.3243, 0.2337, 0.9114]]}, "structure_after_r2scan": {"lattice_angstrom": [[11.424, 0.0, 0.0], [-5.712, 9.894, 0.0], [0.0, 0.0, 28.02]], "sites_fractional": [["W", 0.1588, 0.6173, 0.0676], ["Se", 0.8262, 0.2848, 0.0071], ["Se", 0.8261, 0.2845, 0.1253], ["W", 0.3242, 0.9505, 0.0658], ["Se", 0.9944, 0.6179, 0.0079], ["Se", 0.9915, 0.6183, 0.1269], ["W", 0.1575, 0.1172, 0.066], ["Se", 0.8242, 0.7843, 0.0074], ["Se", 0.8255, 0.7846, 0.1268], ["W", 0.325, 0.4509, 0.0672], ["Se", 0.9899, 0.1176, 0.0072], ["Se", 0.9922, 0.1168, 0.1265], ["W", 0.4917, 0.7842, 0.0672], ["Se", 0.1583, 0.451, 0.0078], ["Se", 0.1588, 0.4504, 0.1272], ["W", 0.4908, 0.2831, 0.0661], ["Se", 0.1569, 0.9503, 0.0061], ["Se", 0.1587, 0.9517, 0.1257], ["W", 0.6583, 0.6176, 0.0673], ["Se", 0.3243, 0.285, 0.0068], ["Se", 0.3245, 0.2829, 0.126], ["W", 0.8244, 0.9509, 0.067], ["Se", 0.4916, 0.6171, 0.008], ["Se", 0.4918, 0.6176, 0.1271], ["W", 0.6577, 0.1171, 0.0662], ["Se", 0.3247, 0.7824, 0.0072], ["Se", 0.3253, 0.7859, 0.1266], ["W", 0.8258, 0.4518, 0.0668], ["Se", 0.4915, 0.1169, 0.0061], ["Se", 0.49, 0.1163, 0.1251], ["W", 0.9916, 0.7843, 0.0667], ["Se", 0.6584, 0.4511, 0.0076], ["Se", 0.6572, 0.4494, 0.1264], ["W", 0.9928, 0.2841, 0.067], ["Se", 0.6573, 0.95, 0.0072], ["Se", 0.6582, 0.9518, 0.1267], ["Ge", 0.7877, 0.6471, 0.7185], ["O", 0.0085, 0.6356, 0.6394], ["Ga", 0.3581, 0.2379, 0.8271], ["O", 0.1608, 0.0833, 0.6405], ["Ge", 0.7924, 0.6609, 0.8705], ["Ga", 0.9454, 0.2677, 0.6331], ["O", 0.6976, 0.4574, 0.2565], ["O", 0.7442, 0.3017, 0.8008], ["Ge", 0.2844, 0.0497, 0.6179], ["Ga", 0.1563, 0.7767, 0.3574], ["O", 0.4266, 0.1015, 0.807], ["Ga", 0.9828, 0.9338, 0.6456], ["Ge", 0.5617, 0.3007, 0.5876], ["Ge", 0.9889, 0.6087, 0.5189], ["O", 0.9026, 0.3687, 0.6787], ["O", 0.0097, 0.0223, 0.7072], ["O", 0.9883, 0.754, 0.3329], ["O", 0.4868, 0.7258, 0.9036], ["O", 0.5698, 0.8436, 0.6271], ["O", 0.1428, 0.749, 0.5422], ["O", 0.613, 0.6082, 0.3237], ["O", 0.4738, 0.7264, 0.2714], ["Ga", 0.8726, 0.5923, 0.3714], ["O", 0.1061, 0.956, 0.4646], ["O", 0.4596, 0.937, 0.8711], ["O", 0.4129, 0.4389, 0.2649], ["O", 0.7388, 0.8802, 0.3547], ["O", 0.0018, 0.4921, 0.4857], ["O", 0.2676, 0.026, 0.5538], ["O", 0.7512, 0.1321, 0.6511], ["O", 0.326, 0.2844, 0.7084], ["O", 0.2899, 0.5866, 0.8002], ["O", 0.9494, 0.7296, 0.4947], ["Ge", 0.3392, 0.9341, 0.8328], ["O", 0.7938, 0.6812, 0.4024], ["O", 0.2875, 0.9307, 0.3892], ["O", 0.5175, 0.3418, 0.794], ["Ge", 0.46, 0.9616, 0.4166], ["O", 0.0377, 0.0575, 0.5321], ["O", 0.8576, 0.982, 0.6199], ["O", 0.9087, 0.0429, 0.8045], ["O", 0.6546, 0.1967, 0.2222], ["Ge", 0.0717, 0.1898, 0.8006], ["O", 0.4422, 0.8291, 0.3709], ["O", 0.0363, 0.0797, 0.8995], ["O", 0.7369, 0.2211, 0.3244], ["Ga", 0.4724, 0.7099, 0.7659], ["O", 0.4423, 0.1854, 0.6296], ["O", 0.2373, 0.5258, 0.9008], ["O", 0.768, 0.1082, 0.4194], ["Ga", 0.3997, 0.8125, 0.3024], ["O", 0.2206, 0.7446, 0.3037], ["O", 0.2007, 0.9998, 0.3069], ["Ge", 0.599, 0.5782, 0.5529], ["Ge", 0.0441, 0.8738, 0.2847], ["Ge", 0.6777, 0.7153, 0.3727], ["O", 0.7224, 0.6525, 0.5982], ["Ga", 0.7975, 0.7249, 0.4687], ["Ga", 0.7029, 0.26, 0.6723], ["O", 0.822, 0.89, 0.4586], ["O", 0.0327, 0.5618, 0.8171], ["O", 0.4573, 0.561, 0.6575], ["O", 0.9008, 0.8307, 0.8642], ["Ga", 0.4333, 0.0382, 0.5294], ["Ge", 0.8513, 0.9963, 0.3125], ["O", 0.5847, 0.8321, 0.808], ["O", 0.5014, 0.4071, 0.5699], ["Ge", 0.3989, 0.6642, 0.3971], ["O", 0.0997, 0.2629, 0.7456], ["O", 0.1397, 0.5913, 0.7214], ["O", 0.9679, 0.1285, 0.3489], ["O", 0.4213, 0.7541, 0.7123], ["O", 0.2677, 0.6181, 0.4358], ["Ge", 0.7197, 0.9653, 0.6558], ["Ga", 0.0838, 0.5141, 0.428], ["O", 0.7621, 0.0237, 0.2687], ["Ga", 0.1471, 0.025, 0.8789], ["Ga", 0.5577, 0.8397, 0.5555], ["O", 0.8119, 0.7636, 0.7621], ["Ge", 0.9336, 0.1994, 0.3995], ["O", 0.1955, 0.9039, 0.8631], ["O", 0.3471, 0.5568, 0.3471], ["O", 0.0114, 0.1858, 0.4534], ["O", 0.4272, 0.8895, 0.5579], ["Ge", 0.1005, 0.1109, 0.4723], ["Ga", 0.5208, 0.3655, 0.2687], ["O", 0.3332, 0.1733, 0.8906], ["O", 0.4758, 0.9951, 0.2871], ["Ga", 0.0855, 0.8923, 0.5299], ["Ga", 0.3758, 0.0826, 0.2904], ["Ga", 0.4665, 0.458, 0.7045], ["Ga", 0.6655, 0.1068, 0.2743], ["Ga", 0.8591, 0.483, 0.7976], ["Ge", 0.2474, 0.4596, 0.847], ["O", 0.6198, 0.6121, 0.8721], ["O", 0.2846, 0.816, 0.786], ["O", 0.8899, 0.5668, 0.7341], ["O", 0.1793, 0.1215, 0.8128], ["Ga", 0.8941, 0.0749, 0.556], ["Ga", 0.7172, 0.9662, 0.46], ["Ge", 0.6361, 0.2616, 0.3578], ["O", 0.2857, 0.6544, 0.6204], ["O", 0.4193, 0.1931, 0.235], ["O", 0.7598, 0.5589, 0.8179], ["Ge", 0.1738, 0.6414, 0.7811], ["O", 0.2614, 0.8975, 0.6384], ["O", 0.6622, 0.5801, 0.4968], ["O", 0.089, 0.3163, 0.8398], ["Ge", 0.457, 0.5815, 0.2985], ["O", 0.9933, 0.8391, 0.5904], ["Ga", 0.2741, 0.0473, 0.433], ["Ge", 0.9923, 0.5444, 0.6895], ["O", 0.0391, 0.6325, 0.3964], ["Ge", 0.4221, 0.69, 0.656], ["O", 0.929, 0.2416, 0.5706], ["O", 0.7261, 0.9785, 0.8893], ["O", 0.5526, 0.6798, 0.416], ["O", 0.7002, 0.3673, 0.6263], ["O", 0.5718, 0.2029, 0.5422], ["O", 0.8688, 0.5426, 0.5638], ["O", 0.8764, 0.7479, 0.6686], ["Ga", 0.5632, 0.5191, 0.8149], ["O", 0.932, 0.931, 0.277], ["O", 0.1008, 0.2817, 0.6521], ["O", 0.7199, 0.9747, 0.5306], ["O", 0.0586, 0.7995, 0.2324], ["O", 0.263, 0.1988, 0.4449], ["O", 0.3705, 0.4102, 0.8398], ["O", 0.582, 0.1857, 0.72], ["Ge", 0.8806, 0.6627, 0.6072], ["Ga", 0.8614, 0.9379, 0.7486], ["O", 0.4939, 0.2477, 0.3233], ["Ge", 0.5815, 0.231, 0.778], ["O", 0.6445, 0.4943, 0.7067], ["O", 0.5092, 0.6649, 0.5508], ["O", 0.7307, 0.4253, 0.3786], ["O", 0.5388, 0.1336, 0.3993], ["O", 0.8516, 0.592, 0.9131], ["Ge", 0.1523, 0.2046, 0.6933], ["O", 0.5072, 0.5702, 0.7614], ["O", 0.0058, 0.3697, 0.3895], ["Ge", 0.567, 0.8693, 0.8669], ["Ga", 0.2614, 0.783, 0.5928], ["O", 0.3804, 0.0005, 0.4682], ["Ga", 0.8739, 0.9757, 0.8713], ["O", 0.718, 0.9173, 0.7136], ["O", 0.5334, 0.8981, 0.4569], ["H", 0.489, 0.1821, 0.2181], ["H", 0.7168, 0.2046, 0.1974], ["H", 0.7216, 0.3928, 0.2442], ["H", 0.1064, 0.7525, 0.2418], ["H", 0.777, 0.5196, 0.9307], ["H", 0.5362, 0.6758, 0.8999], ["H", 0.3243, 0.6091, 0.907], ["H", 0.3432, 0.2378, 0.9151]]}, "definitions": "The barrier for holes is the channel's valence edge less the insulator's, and that for electrons is the insulator's conduction edge less the channel's. By our own rule, the glass's valence edge passes over one filled level for every 20 anions, which in oxides usually puts it 0.2 to 0.7 eV under the highest, and with nitrogen can put it further. Its conduction edge passes over up to as many empty levels that are spread over fewer than ten atoms.", "run_times": ["r²SCAN and HSE06 on the channel in our DFT code, 2 runs (3 to 12 atoms): 24 to 45 s each on 16 vCPUs (AMD EPYC, Intel Xeon).", "melt, quench and vibrations of the glass with PET-MAD, 6 runs (121 atoms): 2,580 to 3,208 s each on 4 vCPUs (AMD EPYC).", "r²SCAN relaxation of the glass in our DFT code, 6 runs (121 atoms): 182 to 1,149 s each on 16 vCPUs (AMD EPYC, Intel Xeon).", "levels of the glass in our DFT code, once with HSE06 and twice with dielectric-dependent PBE0, 6 runs (121 atoms): 630 to 1,525 s each on 16 vCPUs (AMD EPYC, Intel Xeon).", "melt and quench of the film with PET-MAD, 16 runs (155 atoms): 2,557 to 3,363 s each on 4 vCPUs (AMD EPYC).", "relaxation of the sheet on the film with PET-MAD and D3, 16 runs (191 atoms): 334 to 988 s each on 4 vCPUs (AMD EPYC).", "r²SCAN+rVV10 relaxation of the stack in our DFT code, 16 runs (191 atoms): 135 to 217 s each on 16 vCPUs (AMD EPYC, Intel Xeon)."]}